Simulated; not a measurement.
{"formula": "Sm3OsO7", "space_group": "Cmcm", "property": "surface energy and band edges", "of": {"face": "(0 0 1)", "terminations": ["2 O, with SmOs at 0.27 Å beneath it as cut", "Sm2O3, with 2 O at 1.59 Å beneath it as cut"]}, "method": {"name": "r²SCAN on a slab", "program": "our DFT code", "known_error": "Magnets with a gap are untested, and on ten faces of other crystals ionisation energies were on average 0.8 eV too low in r²SCAN and 0.4 eV off in HSE06, and up to 1.7 and 1.1 too low."}, "notes": ["The slab was started in the crystal's magnetic order, and no other was tried at the face.", "The band edges are the crystal's own, and leave out the face's states in the gap, which either side may hold.", "The moments are sizes, for each element's outermost atoms, however deep those lie. Each is within a sphere whose radius is about 0.4 of its atom's shortest bond, so a change in that bond at the face changes the value by that alone.", "The cut breaks 15.1 Sm–O (2.35 to 2.40 Å) and 2.5 Os–O (1.95 Å) bonds per nm², for the two new faces together.", "The slab's two sides differ, so its energy and stress are their means, and any pair of numbers is in the order of the terminations.", "The slab's atoms weren't shaken in DFT, so any distortion that orders the orbitals at the face may have been missed. In our tests with a U on six faces whose ions have a choice of orbitals, shaking lowered two surface energies, by 12 and 23%.", "The band edges leave out the 4f levels of Sm, which may really lie in the gap and set the ionisation energy or the affinity.", "The slab is bare and stoichiometric. A learned potential (PET-OMat) chose its cut and starting positions, from which r²SCAN relaxed it, with its middle held. A reconstruction may have been missed.", "The remaining notes are on the crystal's structure and ground state.", "Sm is calculated as trivalent, with its 4f electrons held in the core, so their moment and levels are left out. Its PAW file is pslibrary's, regenerated with an added f projector that was set by agreement with VASP.", "Sm's empty 4f level may really lie below the conduction band, and narrow the gap.", "With spin–orbit coupling a gap in r²SCAN is usually too narrow, so it needn't be nearer the real one than the gap without.", "The ground state's values with spin–orbit coupling are our DFT code's without it, plus the changes that VASP finds in r²SCAN, since our DFT code can't add it with our PAW files that hold 4f electrons in the core.", "The magnetic orders were compared without spin–orbit coupling, which is strong on Os, and can change which is lowest.", "r²SCAN can choose the wrong magnetic order, or give one to a crystal that really has none."], "caution": "Some of these results are doubtful; see the notes after them.", "structure": {"cell": {"a": 10.755, "b": 7.398, "c": 7.473}, "sites": [["Sm", "4a", 0, 0, 0], ["Sm", "8g", 0.2252, 0.3, 0.25], ["Os", "4b", 0, 0.5, 0], ["O", "4c", 0, 0.424, 0.25], ["O", "8g", 0.1321, 0.0251, 0.25], ["O", "16h", 0.126, 0.3114, 0.5367]], "relaxed_in": "r²SCAN", "starting_structure": "a measured one from the Crystallography Open Database", "slab": {"atoms": 132, "thickness_A": 22.4, "surface_cell": {"a": 6.53, "b": 12.33, "gamma": 81.3}}}, "values": {"mean_surface_energy_J_per_m2": 1.38, "ionisation_energy_eV": [5.31, 3.72], "electron_affinity_eV": [4.03, 2.43], "filled_surface_states_above_valence_top_eV": 0.55, "mean_tensile_surface_stress_averaged_over_directions_N_per_m": 0.1, "outer_atoms_move_out_from_slab_middle_A": [{"O": -0.09}, {"O": -0.04, "Sm": -0.2}], "moment_within_spheres_of_topmost_atoms_μB": [{"Os": 0.33}, {"Os": 1.3}], "their_moment_within_spheres_in_the_crystal_μB": [{"Os": 1.31}, {"Os": 1.31}]}, "ground_state": {"method": "r²SCAN", "program": "our DFT code", "energy_above_hull_meV_per_atom": 5, "magnetic_order_without_4f_moments": "antiferromagnetic"}, "notes_on_the_results": {"notes": ["Relaxing moves O atoms by up to 1.4 Å, so the values are of a face that has rearranged, and may no longer end as it was cut.", "A calculation of the band edges in HSE06 failed.", "The values leave out spin–orbit coupling, which takes the crystal's gap from 1.28 to 0.94 eV, and can move both band edges.", "The remaining notes are on the crystal's structure and ground state.", "The crystal lies 5 meV per atom above another structure of this formula, in space group Pna2_1.", "The ground state's band edges weren't searched for again with spin–orbit coupling, so its gap with that may be too wide.", "Without a U, the gap in r²SCAN of a compound with moments on an open d shell can be several times too narrow."]}, "run_times": {"this_property": ["The learned potential PET-OMat, first guess at the structure, which DFT may not use (44 atoms): 10 s on 4 vCPUs (Intel Xeon).", "The learned potential PET-OMat, screening and relaxations of candidate slabs, 4 runs: from 2.0 min (at most 96 atoms, 1 face) to 12 min (at most 200 atoms, 8 faces) on 16 vCPUs, summing to 25 min.", "Our DFT code, r²SCAN single point, 19 runs (spin-polarised): from 23 s (44 atoms, 24 k-points) to 9.7 min (264 atoms, 4 k-points, cell with vacuum) on 16 vCPUs, summing to 74 min.", "Our DFT code, r²SCAN single point, 2 runs (16 k-points, spin-polarised, cell with vacuum): 8.2 min (176 atoms) and 25 min (264 atoms) on 32 vCPUs (AMD EPYC).", "Our DFT code, r²SCAN relaxation in a fixed cell, 6 runs (spin-polarised, cell with vacuum): from 1.9 min (44 atoms, 9 k-points, 7 steps) to 21 min (176 atoms, 4 k-points, 8 steps) on 16 vCPUs (Intel Xeon), summing to 55 min.", "Our DFT code, r²SCAN relaxation in a fixed cell, 3 runs (spin-polarised, cell with vacuum): from 9.1 min (264 atoms, 4 k-points, 8 steps) to 32 min (264 atoms, 9 k-points, 15 steps) on 32 vCPUs, summing to 66 min.", "Our DFT code, r²SCAN single point with band energies (264 atoms, 16 k-points, bands at 14 k-points, spin-polarised, cell with vacuum): 36 min on 32 vCPUs (AMD EPYC).", "Our DFT code, r²SCAN single point with band energies, 4 runs (spin-polarised): from 46 s (44 atoms, 18 k-points, bands at 1 k-point) to 28 min (264 atoms, 4 k-points, bands at 14 k-points, cell with vacuum) on 16 vCPUs (Intel Xeon), summing to 56 min.", "Our DFT code, HSE06 single point with band energies (44 atoms, 18 k-points, bands at 5 k-points, spin-polarised): 17 min on 32 vCPUs (Intel Xeon).", "Our DFT code, HSE06 single point, out of memory (176 atoms, 4 k-points, spin-polarised, cell with vacuum): 3.3 min on 16 vCPUs (Intel Xeon).", "Our DFT code, HSE06 single point, unfinished (88 atoms, 6 k-points, spin-polarised, cell with vacuum): 5.0 h on 32 vCPUs (Intel Xeon).", "Our DFT code, HSE06 single point (44 atoms, 9 k-points, spin-polarised, cell with vacuum): 81 min on 16 vCPUs (Intel Xeon).", "Together these used 320 vCPU-hours.", "These runs were for 4 cuts of its faces together."]}}